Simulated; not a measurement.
{"formula": "Sn3Sb4", "space_group": "R-3m", "property": "electric field gradients and quadrupole couplings", "method": {"name": "r²SCAN+rVV10", "program": "dft", "known_error": "In our tests on 74 crystals, 83 quadrupole couplings of various elements lay typically 10% from the measured ones, and within 25% four times in five, though small ones can be far off."}, "notes": ["The gradients are for atoms at rest. Vzz is the tensor's principal value of largest size. A coupling is the size of eQVzz/h, for the isotope's tabulated quadrupole moment Q (Stone, IAEA, INDC(NDS)-0833, 2021). A site's number counts its element's sites in the structure's order.", "Spin–orbit coupling is left out, which can move the gradients at and beside Sn and Sb. In our tests it moved some heavy elements' by next to nothing, and Bi's in Bi₂Se₃ by over half."], "caution": "Some of these results are doubtful; see the notes after them.", "values": {"sites": {"Sn1": {"Vzz_1e21_V_per_m2": -2.06, "asymmetry": 0.0}, "Sn2": {"Vzz_1e21_V_per_m2": -2.44, "asymmetry": 0.0}, "Sn3": {"Vzz_1e21_V_per_m2": null}, "Sb1": {"Vzz_1e21_V_per_m2": 0.66, "asymmetry": 0.0, "Vzz_axis": "along c", "isotope": "121Sb", "quadrupole_coupling_size_MHz": 8.61, "highest_NQR_line_MHz": 2.58}, "Sb2": {"Vzz_1e21_V_per_m2": -3.44, "asymmetry": 0.0, "Vzz_axis": "along c", "isotope": "121Sb", "quadrupole_coupling_size_MHz": 45.1, "highest_NQR_line_MHz": 13.5}, "Sb3": {"Vzz_1e21_V_per_m2": 1.1, "asymmetry": 0.0, "Vzz_axis": "along c", "isotope": "121Sb", "quadrupole_coupling_size_MHz": 14.5, "highest_NQR_line_MHz": 4.35}, "Sb4": {"Vzz_1e21_V_per_m2": -3.55, "asymmetry": 0.0, "Vzz_axis": "along c", "isotope": "121Sb", "quadrupole_coupling_size_MHz": 46.6, "highest_NQR_line_MHz": 14.0}}}, "structure": {"cell": {"a": 4.355, "c": 74.679}, "sites": [["Sn", "6c", 0, 0, 0.1048], ["Sn", "6c", 0, 0, 0.32], ["Sn", "6c", 0, 0, 0.3925], ["Sb", "6c", 0, 0, 0.0347], ["Sb", "6c", 0, 0, 0.1805], ["Sb", "6c", 0, 0, 0.2499], ["Sb", "6c", 0, 0, 0.4651]], "relaxed_in": "r²SCAN+rVV10", "starting_structure": "a calculated one, made by putting other elements into a structure from the Materials Project or the Crystallography Open Database and relaxing it with the learned potential PET-OMat"}, "ground_state": {"method": "r²SCAN+rVV10", "program": "dft", "energy_above_hull_meV_per_atom": 19, "magnetic_order": "none"}, "notes_on_the_results": {"notes": ["In 10²¹ V/m², Vzz comes out as −0.2 (asymmetry 0.00) at Sn3. That isn't given as a value, since it changes much with the k-points.", "At Sb1, a coarser mesh of k-points changes the gradient by 12%.", "At Sb2, a coarser mesh of k-points changes the gradient by 10%.", "At Sb3, a coarser mesh of k-points changes the gradient by 17%.", "At Sb4, a coarser mesh of k-points changes the gradient by 6%.", "By Löwdin's projections, Sb2's p orbital along the axis of Vzz holds 1.09 electrons, and the two across it 1.04 each on average; Sb3's p orbital along the axis of Vzz holds 1.14 electrons, and the two across it 1.14 each on average; Sb4's p orbital along the axis of Vzz holds 1.10 electrons, and the two across it 1.06 each on average. These counts move charge from anions to cations, so they compare only between sites with like neighbours, and to about 0.03 electron. In our tests an imbalance of under 0.2 electron followed the gradient poorly.", "At Sn1 and Sn2, a coarser mesh of k-points may change the gradient by up to a quarter, or by 0.04 × 10²¹ V/m² where it is small."]}, "run_times": {"this_property": ["r²SCAN+rVV10 single point with electric field gradients, 2 runs (14 atoms): 15 s (289 k-points) and 16 s (529 k-points) on 16 vCPUs (AMD EPYC).", "r²SCAN+rVV10 single point (14 atoms, 289 k-points): 21 s on 16 vCPUs (AMD EPYC).", "Together these used 14 vCPU-minutes."]}}